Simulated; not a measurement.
{"formula": "Cu3CoCr8Se16", "space_group": "P-4m2", "property": "relaxed structure and formation energy", "method": {"name": "r²SCAN", "program": "dft", "known_error": "On magnetic metals in our tests, it missed measured formation enthalpies by 0.08 eV per atom and volumes by 2% on average. Its competing phases and elements may have used any of our builds. Put on one zero, their energies agreed within 0.13 meV per atom in nine of ten, but about one magnetic run in fifty ended in another state."}, "notes": ["A learned potential took the relaxation's first steps, and DFT finished it. No distortion of lower symmetry was looked for, except any that an order of spins or orbitals brings, so the crystal may be unstable against one.", "The hull is built from a list of measured and predicted phases of these elements, in the same method. Most of those were relaxed by a learned potential and then loosely by DFT, which in a few left the potential's cell as it was.", "In our tests the cohesive energies of 22 transition metals missed by 0.4 eV per atom on average, and a compound carries its elements' errors in proportion.", "The states at the Fermi level are averaged over about 0.1 eV.", "A label such as Cu1 counts that element's sites, in the structure's order.", "Our list of phases has no other structure of this formula, so none was compared.", "The relaxed crystal is itself among the listed phases, one from the Materials Project.", "Without a U, r²SCAN can turn an insulating sulfide or selenide with moments into a metal, as r²SCAN did GaV₄S₈ in our tests, though most such metals had no gap in HSE06 either.", "r²SCAN can give a metal moments that are too large, or that the real one lacks, and can choose the wrong order."], "caution": "Some of these results are doubtful; see the notes after them.", "structure": {"cell": {"a": 7.352, "c": 10.375}, "sites": [["Cu", "1a", 0, 0, 0], ["Cu", "2g", 0, 0.5, 0.2496], ["Co", "1c", 0.5, 0.5, 0.5], ["Cr", "4j", 0.2477, 0, 0.3746], ["Cr", "4k", 0.2499, 0.5, 0.8765], ["Se", "4j", 0.2346, 0, 0.6185], ["Se", "4j", 0.2645, 0, 0.1314], ["Se", "4k", 0.2354, 0.5, 0.6321], ["Se", "4k", 0.2643, 0.5, 0.1179]], "relaxed_in": "r²SCAN", "before_relaxation": {"source": "a calculated one from the Materials Project", "space_group": "P-4m2", "cell": {"a": 7.373, "c": 10.422}, "sites": [["Cu", "1a", 0, 0, 0], ["Cu", "2g", 0, 0.5, 0.2499], ["Co", "1c", 0.5, 0.5, 0.5], ["Cr", "4j", 0.2471, 0, 0.3753], ["Cr", "4k", 0.2505, 0.5, 0.8764], ["Se", "4j", 0.2346, 0, 0.6174], ["Se", "4j", 0.2659, 0, 0.1332], ["Se", "4k", 0.2377, 0.5, 0.6313], ["Se", "4k", 0.2652, 0.5, 0.1171]]}}, "values": {"formation_energy_eV_per_atom": -0.708, "energy_above_hull_meV_per_atom": 2, "cohesive_energy_eV_per_atom": 3.73, "band_gap_eV": 0.0, "states_at_fermi_level_per_eV_per_atom": 0.35, "unenhanced_sommerfeld_coefficient_mJ_per_K2_per_mol_of_atoms": 0.83, "density_g_per_cm3": 5.71, "volume_Å3_per_atom": 20.03, "magnetic_order": "ferrimagnetic", "kind_of_order_is_decided_in_this_method": false, "net_moment_μB_per_formula_unit": 19.16, "dimensions_of_bonding": 3, "is_polar": false, "nearest_neighbours_Å": {"Co–Se": 2.38, "Cu–Se": 2.38, "Cr–Se": 2.51}, "neighbours": {"Cu1 and Cu2": "4 Se at 2.38 Å [CuSe₄ tetrahedron]", "Co": "4 Se at 2.38 Å [CoSe₄ tetrahedron]", "Cr1 and Cr2": "6 Se at 2.51 to 2.54 Å [CrSe₆ octahedron, angles 86 to 94°]", "Se1, Se2 and Se4": "1 Cu at 2.38 Å and 3 Cr at 2.51 to 2.53 Å", "Se3": "1 Co at 2.38 Å and 3 Cr at 2.54 Å"}, "shortest_distances_of_other_pairs_Å": {"Cr–Cr": 3.64}, "lowest_mixture_of_other_formulas": [{"formula": "CuCr2Se4", "space_group": "Fd-3m", "share_of_atoms": 0.75, "formation_energy_eV_per_atom": -0.709, "structure_is_from": "the Materials Project"}, {"formula": "CoCr2Se4", "space_group": "Fd-3m", "share_of_atoms": 0.25, "formation_energy_eV_per_atom": -0.711, "structure_is_from": "our own calculations"}], "energy_above_that_mixture_meV_per_atom": 2}, "notes_on_the_results": {"notes": ["Through its 4 Se, each Cu shares corners with 12 Cr. Through its 4 Se, Co shares corners with 12 Cr. Through its 6 Se, Cr1 shares edges with 6 Cr, and corners with 4 Cu and 2 Co. Through its 6 Se, Cr2 shares edges with 6 Cr, and corners with 5 Cu and 1 Co.", "The formation energy is relative to fcc Cu, ferromagnetic fcc Co (lower in r²SCAN than its usual form), antiferromagnetic bcc Cr and trigonal Se.", "The magnetic order is undecided, since the lowest states are too close to rank with confidence."]}, "run_times": {"relaxation_and_ground_state": ["The learned potential PET-OMat, first guess at the structure, which DFT may not use (28 atoms): 8 s on 4 vCPUs (AMD EPYC).", "r²SCAN single point (28 atoms, 36 k-points, spin-polarised): 1.8 min on 4 vCPUs (AMD EPYC).", "r²SCAN single point, 70 runs: from 18 s (28 atoms, 96 k-points, light settings) to 2.6 min (56 atoms, 4×4×4 k-mesh, spin-polarised, light settings) on 16 vCPUs (AMD EPYC), summing to 88 min.", "r²SCAN relaxation, 2 runs (28 atoms, spin-polarised): 60 s (64 k-points, 4 steps) and 71 s (72 k-points, 5 steps) on 16 vCPUs (AMD EPYC).", "r²SCAN single point with band energies (28 atoms, 150 k-points, bands at 66 k-points, spin-polarised): 2.4 min on 16 vCPUs (AMD EPYC).", "Together these used 25 vCPU-hours."]}}